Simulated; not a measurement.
{"formula": "MgNi2Ir", "space_group": "Cmmm", "property": "orbital make-up of the electronic states", "method": {"name": "r²SCAN, with Löwdin's projections of the states", "program": "our DFT code", "known_error": "In our tests on 61 crystals, our DFT code and VASP agreed within 0.05 eV on a centre and 1 point on a share nine times in ten, but another choice of orbitals often changes a share by 10 to 60% of itself, and typically moves a centre by 0.1 eV, or by 0.3 for an early metal's d and 0.7 for a metal's p."}, "notes": ["Our DFT code projects the states on free atoms' orbitals, made orthogonal by Löwdin's method, and our own script averages over energy, so counts and shares are approximate.", "A shell's centre is the mean energy of the middle 80% of its filled states, over all its element's atoms, and its marks are the means around their 10% and 90% points. Its count includes its share of the bonds, so a formally empty shell has one too.", "Energies are from the Fermi level, and states are counted down to −12 eV. A shell may have gaps between its marks, so its centre is a mean and needn't be a level. Weight in a distant band can pull a mark far out, and the centre too.", "Densities of states are of both spins, and are converged to about 5%, except beside narrow peaks and in dips. Those at the Fermi level are averaged over about 0.1 eV, so beside a steep edge they take in its tail.", "The rest of the states lies in shells that aren't named, such as most elements' outer s, or in no orbital, as between the atoms. Most metals' empty p shells aren't projected on, so their neighbours' counts and shares take in part of that weight.", "These states are calculated without spin–orbit coupling, which would split Ir 5d."], "structure": {"cell": {"a": 5.315, "b": 7.08, "c": 2.681}, "sites": [["Mg", "2a", 0, 0, 0], ["Ni", "4f", 0.25, 0.25, 0.5], ["Ir", "2b", 0.5, 0, 0]], "relaxed_in": "r²SCAN", "starting_structure": "a calculated one from the Alexandria database"}, "values": {"filled_shells": {"Ni 3d": {"electrons_per_atom": 8.9, "centre_eV": -1.81, "lower_mark_eV": -3.7, "upper_mark_eV": -0.6}, "Ir 5d": {"electrons_per_atom": 8.1, "centre_eV": -3.33, "lower_mark_eV": -5.4, "upper_mark_eV": -0.6}}, "states_at_the_fermi_level_per_eV_per_atom": 0.85, "mean_states_per_eV_per_atom_in_ranges_from_the_fermi_level": {"−1.5 to 0 eV": 1.68, "−0.3 to 0 eV": 1.01, "0 to 0.3 eV": 0.73, "0 to 1.5 eV": 0.53}, "shares_at_the_fermi_level_percent": {"Ni 3d": 56, "Ir 5d": 33, "the rest": 11}, "states_at_the_fermi_level_per_eV_per_atom_of_its_element": {"Ni 3d": 0.96, "Ir 5d": 1.13}}, "ground_state": {"method": "r²SCAN", "program": "our DFT code", "energy_above_hull_meV_per_atom": 106, "magnetic_order": "none"}, "notes_on_the_results": {"notes": ["Within 1.5 eV of the Fermi level the density of states, per eV and atom and averaged over about 0.1 eV, is highest (2.88) at −1.20 eV. It stays above half of that from −2.48 to −0.78 eV, which reaches beyond those 1.5 eV. Within 1.5 eV of the Fermi level it is lowest (0.34) at the upper end of that range."]}, "run_times": {"this_property": ["Our DFT code, r²SCAN single point with density of states (4 atoms, 832 k-points, 6,144-point k-mesh for the density of states, spin-polarised): 36 s on 16 vCPUs (AMD EPYC)."]}}